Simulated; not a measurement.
{"material": "amorphous Ba₀.₇La₀.₃O₀.₈₄N₀.₂₁ on GaN", "family": "amorphous insulators on GaN and silicon carbide", "design": {"channel": "GaN", "host": "Ba", "guest": "La", "share": 0.3, "nitrogen": 0.2}, "method": "Our DFT code. PAW at 500 eV. The learned potential PET-MAD quenches ten periodic stacks of the insulator and the channel, and six cells of the glass alone, and r²SCAN then relaxes them, the stacks for up to about eight steps. The stacks line up the two sides' potentials. The glass's edges are medians over its cells, from PBE0 with 1/ε∞ of exact exchange, in a snapshot of PET-MAD's zero-point and 300 K vibrations, and the channel's from HSE06 with spin–orbit coupling. By our own rule, each edge of the glass lies beyond a tail of a few levels. VASP's r²SCAN gives ε∞, the channel's lattice and its spin–orbit shift.", "check_against_measurements": {"summary": "Barriers for holes were compared with 18 photoemission values from three groups, mostly of simple oxides on GaN. A change of insulator within one group's values was 0.63 eV off, against 1.03 eV for predicting no change, but among the metal oxides alone it was hardly better than predicting no change. Barriers for electrons failed the same check (1.6 eV off, no better than no change), and oxynitrides, the interface's own dipole and the other properties are unchecked.", "properties": {"barrier for holes": {"bar": "missed, with an error in a change of 0.63 eV, where 0.5 was allowed and predicting no change gives 1.03", "least_change_taken_as_resolved": "0.65 eV"}}, "failed": {"barrier for electrons": "an error in a change of 1.63 eV, against a bar of 0.50 and 1.60 for predicting no change"}}, "known_limit": "Against 12 measured cases on GaN and SiC, ten of this method's conduction edges were within about 0.8 eV, as often high as low. MgO's was about 3 eV too low, and that of an oxide of Al and Ti 1.5 eV too high. So a change in the barrier for electrons between insulators was no better than predicting none.", "no_result": "Only 3 of the 6 cells of the glass could be calculated.", "run_times": ["r²SCAN and HSE06 on the channel's crystal in our DFT code (4 atoms): 11 s on 16 vCPUs (Intel Xeon).", "melt, quench and vibrations of the glass with PET-MAD, 6 runs (88 atoms): 1,183 to 1,376 s each on 4 vCPUs (AMD EPYC).", "r²SCAN relaxation of the glass in our DFT code, 3 runs (88 atoms): 241 to 785 s each on 16 vCPUs (AMD EPYC, Intel Xeon).", "levels of the glass in our DFT code, once with HSE06 and twice with dielectric-dependent PBE0, 3 runs (88 atoms): 349 to 680 s each on 16 vCPUs (AMD EPYC, Intel Xeon).", "r²SCAN relaxation of the glass in our DFT code, with no result, 3 runs: 197 to 1,201 s each on 16 vCPUs (AMD EPYC).", "melt and quench of the insulator on the channel with PET-MAD, 10 runs (272 atoms): 1,110 to 1,556 s each on 16 vCPUs (AMD EPYC).", "r²SCAN relaxation of the stack in our DFT code, 10 runs (362 atoms): 625 to 3,959 s each on 16 vCPUs (AMD EPYC, Intel Xeon)."]}